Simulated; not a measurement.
{"formula": "Tl2SrTa2O7", "space_group": "I4/mmm", "property": "elastic stiffness", "method": {"name": "r²SCAN, from the stresses under strains of about 1% with the atoms relaxed, at 0 K", "program": "dft", "known_error": "In our tests of r²SCAN on semiconductors and insulators without moments, the bulk modulus was typically 6% from the measured one (167 crystals), and the shear modulus 4%, mostly too high (57)."}, "notes": ["The constants are the independent ones, in Voigt's notation, with x along a and y in the plane of a and b.", "The values leave out spin–orbit coupling.", "The remaining notes are on the crystal's structure and ground state.", "The gap in r²SCAN is typically 20 to 30% too narrow, by our tests."], "structure": {"cell": {"a": 3.965, "c": 23.169}, "sites": [["Tl", "4e", 0, 0, 0.1954], ["Sr", "2a", 0, 0, 0], ["Ta", "4e", 0, 0, 0.4092], ["O", "2b", 0, 0, 0.5], ["O", "4e", 0, 0, 0.3287], ["O", "8g", 0, 0.5, 0.082]], "relaxed_in": "r²SCAN", "starting_structure": "a calculated one, made by putting other elements into a structure from the Materials Project or the Crystallography Open Database and relaxing it with the learned potential PET-OMat"}, "values": {"bulk_modulus_GPa": null, "shear_modulus_GPa": null, "young_modulus_GPa": null, "poisson_ratio": null, "elastically_stable": false, "elastic_constants_GPa": {"C11": 289, "C12": 50.8, "C13": 41.3, "C33": 63.0, "C44": -12.3, "C66": 72.2}, "density_g_per_cm3": 8.85}, "ground_state": {"method": "r²SCAN", "program": "dft", "energy_above_hull_meV_per_atom": 0, "magnetic_order": "none"}, "notes_on_the_results": {"notes": ["The crystal is mechanically unstable, and has no moduli: the strain ε₄ lowers its energy."]}, "run_times": {"this_property": ["r²SCAN relaxation in a fixed cell for the elastic constants, 2 runs (12 atoms, 100 k-points, 7 steps): 20 to 21 s each on 16 vCPUs (Intel Xeon).", "r²SCAN relaxation in a fixed cell for the elastic constants, 3 runs (12 atoms, 100 k-points): from 12 s (1 step) to 49 s (6 steps) on 4 vCPUs (Intel Xeon), summing to 99 s.", "Together these used 18 vCPU-minutes."]}}